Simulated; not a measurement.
{"formula": "KBa4Cl10", "space_group": "C2/m", "property": "band gap", "method": {"name": "HSE06, without phonons or spin–orbit coupling", "program": "dft", "known_error": "We have no test on such magnets, and in our tests on 44 magnetic insulators of 3d metals HSE06 missed the measured gap by 0.7 eV on average."}, "notes": ["The least direct gap is taken within one spin.", "Coordinates of k are in the reciprocal axes of the conventional cell.", "The remaining notes are on the crystal's structure and ground state.", "r²SCAN+rVV10 can choose the wrong magnetic order, or give one to a crystal that really has none."], "caution": "The crystal's structure or ground state is in some doubt; see the notes after the results.", "structure": {"cell": {"a": 8.786, "b": 5.286, "c": 20.655, "beta": 93.88}, "sites": [["K", "2a", 0, 0, 0], ["Ba", "4i", 0.1806, 0, 0.6017], ["Ba", "4i", 0.458, 0, 0.1952], ["Cl", "4i", 0.1132, 0, 0.1451], ["Cl", "4i", 0.1633, 0, 0.4488], ["Cl", "4i", 0.1978, 0, 0.7543], ["Cl", "4i", 0.3795, 0, 0.0406], ["Cl", "4i", 0.4754, 0, 0.3477]], "relaxed_in": "r²SCAN+rVV10", "starting_structure": "a calculated one from the Alexandria database"}, "values": {"band_gap_eV": 1.85, "gap_type": "between opposite spins", "valence_top_at": "zone-boundary point k = (1, 0, 0)", "conduction_bottom_at": "zone-boundary point k = (0, 0, 0.5)", "least_direct_gap_eV": 2.09, "least_direct_gap_at": "zone-boundary point k = (1, 0, −0.5)", "sizes_of_the_largest_moments_within_atomic_spheres_μB": {"Cl": 0.41}}, "ground_state": {"method": "r²SCAN+rVV10", "program": "dft", "energy_above_hull_meV_per_atom": 67, "band_gap_eV": 0.98, "magnetic_order": "ferromagnetic", "kind_of_order_is_decided_in_this_method": false}, "notes_on_the_results": {"notes": ["The valence top is in the majority spin, and the conduction bottom in the other.", "The remaining notes are on the crystal's structure and ground state.", "The crystal's relaxation began in space group R-3m with 15 atoms in the primitive cell, and didn't keep that symmetry.", "The magnetic order is undecided, since the lowest states are too close to rank with confidence."]}, "run_times": {"this_property": ["HSE06 single point with band energies (15 atoms, 16 k-points, bands at 5 k-points, spin-polarised): 76 s on 16 vCPUs (Intel Xeon)."]}}